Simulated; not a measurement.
{"formula": "MgNi6Si6", "space_group": "P6/mmm", "property": "relaxed structure and formation energy", "method": {"name": "r²SCAN", "program": "dft", "known_error": "On alloys and other crystals with few anions or none in our tests, it missed measured formation enthalpies by 0.05 eV per atom and volumes by 1.5% on average."}, "notes": ["A learned potential took the relaxation's first steps, and DFT finished it. No distortion of lower symmetry was looked for, except any that an order of spins or orbitals brings, so the crystal may be unstable against one.", "The hull is built from a list of measured and predicted phases of these elements, in the same method. Most of those were relaxed by a learned potential and then loosely by DFT, which in a few left the potential's cell as it was.", "In our tests the cohesive energies of 22 transition metals missed by 0.4 eV per atom on average, and a compound carries its elements' errors in proportion.", "The states at the Fermi level are averaged over about 0.1 eV.", "A label such as Si1 counts that element's sites, in the structure's order.", "The formation energy is relative to hcp Mg, ferromagnetic fcc Ni and diamond Si.", "Our list of phases has no other structure of this formula, so none was compared."], "structure": {"cell": {"a": 4.856, "c": 7.593}, "sites": [["Mg", "1a", 0, 0, 0], ["Ni", "6i", 0.5, 0, 0.2505], ["Si", "2c", "1/3", "2/3", 0], ["Si", "2d", "1/3", "2/3", 0.5], ["Si", "2e", 0, 0, 0.3462]], "relaxed_in": "r²SCAN", "before_relaxation": {"source": "a calculated one from the Materials Project", "space_group": "P6/mmm", "cell": {"a": 4.904, "c": 7.613}, "sites": [["Mg", "1a", 0, 0, 0], ["Ni", "6i", 0.5, 0, 0.2501], ["Si", "2c", "1/3", "2/3", 0], ["Si", "2d", "1/3", "2/3", 0.5], ["Si", "2e", 0, 0, 0.3463]]}}, "values": {"formation_energy_eV_per_atom": -0.4, "energy_above_hull_meV_per_atom": 65, "cohesive_energy_eV_per_atom": 4.83, "band_gap_eV": 0.0, "states_at_fermi_level_per_eV_per_atom": 0.36, "unenhanced_sommerfeld_coefficient_mJ_per_K2_per_mol_of_atoms": 0.84, "density_g_per_cm3": 5.84, "volume_Å3_per_atom": 11.93, "magnetic_order": "none", "dimensions_of_bonding": 3, "is_polar": false, "nearest_neighbours_Å": {"Si–Si": 2.34, "Ni–Si": 2.36, "Mg–Si": 2.63}, "neighbours": {"Mg": "8 Si (2 at 2.63 and 6 at 2.80 Å) and 12 Ni at 3.08 Å", "Ni": "6 Si (4 at 2.36 and 2 at 2.53 Å), 4 Ni at 2.43 Å and 2 Mg at 3.08 Å", "Si1": "6 Ni at 2.36 Å, 3 Mg at 2.80 Å and 3 Si at 2.80 Å", "Si2": "6 Ni at 2.36 Å and 3 Si at 2.80 Å", "Si3": "1 Si at 2.34 Å, 6 Ni at 2.53 Å and 1 Mg at 2.63 Å"}, "lowest_mixture_of_other_formulas": [{"formula": "NiSi", "space_group": "Pnma", "share_of_atoms": 0.769, "formation_energy_eV_per_atom": -0.475, "structure_is_from": "the Materials Project"}, {"formula": "MgNiSi", "space_group": "Pnma", "share_of_atoms": 0.231, "formation_energy_eV_per_atom": -0.431, "structure_is_by_analogy": true}], "energy_above_that_mixture_meV_per_atom": 65}, "notes_on_the_results": {"notes": ["The relaxed crystal is itself among the listed phases, one from the Materials Project, and the Materials Project or the COD lists a sample in its space group.", "No lower state came from starting with parallel spins."]}, "run_times": {"relaxation_and_ground_state": ["r²SCAN single point, 5 runs (13 atoms): from 5 s (320 k-points, light settings) to 29 s (75 k-points, spin-polarised) on 4 vCPUs, summing to 91 s.", "r²SCAN relaxation (13 atoms, 320 k-points, 4 steps): 24 s on 4 vCPUs (AMD EPYC 9R45).", "r²SCAN single point with band energies (13 atoms, 384 k-points, bands at 138 k-points): 34 s on 4 vCPUs (Intel Xeon).", "Together these used 9.9 vCPU-minutes."]}}